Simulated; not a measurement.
{"formula": "NiNb2O6", "space_group": "Pbcn", "property": "relaxed structure and formation energy", "method": {"name": "r²SCAN+U (U = 2.4 eV on Ni)", "program": "dft", "known_error": "On oxides and halides with a U in our tests, it missed measured formation enthalpies by 0.03 eV per atom and volumes by 1% on average. Its competing phases and elements may have used one too. Put on one zero, their energies agreed within 0.13 meV per atom in nine of ten, but about one magnetic run in fifty ended in another state."}, "notes": ["A learned potential took the relaxation's first steps, and DFT finished it. No distortion of lower symmetry was looked for, except any that an order of spins or orbitals brings, so the crystal may be unstable against one.", "The hull is built from a list of measured and predicted phases of these elements, in the same method. Most of those were relaxed by a learned potential and then loosely by DFT, which in a few left the potential's cell as it was.", "The energies of the metals with a U, and of O₂, F₂ and Cl₂, each have a shift that is fitted to measured formation enthalpies.", "A label such as O1 counts that element's sites, in the structure's order.", "The formation energy is relative to Ni's fitted energy, bcc Nb and O₂'s fitted energy.", "In our tests on oxides of divalent Mn or Ni, the gap in r²SCAN with a U was mostly too narrow, by up to 1.8 eV.", "r²SCAN+U can choose the wrong magnetic order, or give one to a crystal that really has none."], "caution": "Some of these results are doubtful; see the notes after them.", "structure": {"cell": {"a": 14.085, "b": 5.701, "c": 5.021}, "sites": [["Ni", "4c", 0, 0.1546, 0.25], ["Nb", "8d", 0.1589, 0.3173, 0.7456], ["O", "8d", 0.0787, 0.1155, 0.9109], ["O", "8d", 0.0945, 0.3929, 0.4214], ["O", "8d", 0.2442, 0.3763, 0.0751]], "relaxed_in": "r²SCAN+U (U = 2.4 eV on Ni)", "before_relaxation": {"source": "a measured one from the Crystallography Open Database", "space_group": "Pbcn", "cell": {"a": 14.032, "b": 5.687, "c": 5.033}, "sites": [["Ni", "4c", 0, 0.1554, 0.25], ["Nb", "8d", 0.1591, 0.319, 0.745], ["O", "8d", 0.079, 0.117, 0.912], ["O", "8d", 0.094, 0.391, 0.425], ["O", "8d", 0.243, 0.378, 0.078]]}}, "values": {"formation_energy_eV_per_atom": -2.65, "energy_above_hull_meV_per_atom": 0, "band_gap_eV": 3.16, "gap_is_direct": false, "least_direct_gap_eV": 3.55, "density_g_per_cm3": 5.61, "volume_Å3_per_atom": 11.2, "magnetic_order": "ferromagnetic", "kind_of_order_is_decided_in_this_method": false, "net_moment_μB_per_formula_unit": 2.0, "dimensions_of_bonding": 3, "is_polar": false, "nearest_neighbours_Å": {"Nb–O": 1.81, "Ni–O": 2.04}, "neighbours": {"Ni": "6 O (2 at 2.04, 2 at 2.06 and 2 at 2.09 Å) [NiO₆ octahedron, angles 83 to 99°]", "Nb": "6 O at 1.81 to 2.29 Å [NbO₆ octahedron, uneven bonds, angles 76 to 106°]", "O1": "1 Nb at 1.81 Å and 2 Ni at 2.04 and 2.06 Å", "O2": "2 Nb at 1.91 and 2.08 Å and 1 Ni at 2.09 Å", "O3": "3 Nb (1 at 1.95, 1 at 2.07 and 1 at 2.29 Å)"}, "shortest_distances_of_other_pairs_Å": {"Ni–Ni": 3.07, "Nb–Nb": 3.26, "Ni–Nb": 3.47}, "lowest_mixture_of_other_formulas": [{"formula": "Nb2O5", "space_group": "C2/c", "share_of_atoms": 0.583, "formation_energy_eV_per_atom": -2.995, "structure_is_from": "the Materials Project"}, {"formula": "Ni4Nb2O9", "space_group": "Pbcn", "share_of_atoms": 0.417, "formation_energy_eV_per_atom": -2.071, "structure_is_from": "the Materials Project"}], "energy_above_that_mixture_meV_per_atom": -41}, "measured": ["Measured at an unlisted temperature: a = 14.032 Å, b = 5.687 Å and c = 5.033 Å (Wichmann and Müller-Buschbaum, Zeitschrift für anorganische und allgemeine Chemie, 1983; COD 2002316). The relaxed volume is 0.4% larger. In the measured cell, the relaxed fractional coordinates put every atom within 0.03 Å of its measured place.", "The measured Néel temperature is 5.7 ± 0.3 K, by muon spin relaxation, on a powder (Munsie et al., arXiv:1704.04043, 2017).", "The measured highest Raman-active phonon that isn't an LO mode is 882 cm⁻¹, at room temperature, by Raman spectroscopy, on a powder (Peña et al., arXiv:2008.10629, 2020).", "Measured: band gap 2.2 eV (columbite-type orthorhombic).", "Measured: volume 11.16 Å³/atom (diffraction).", "Measured: volume 11.09 Å³/atom (diffraction)."], "notes_on_the_results": {"notes": ["Through its 6 O, Ni shares edges with 2 Ni, and corners with 8 Nb. Through its 6 O, Nb shares edges with 2 Nb, and corners with 4 Ni and 4 Nb (Nb–O–Nb 129 to 132°).", "Another structure of this formula, one from the Materials Project in space group P4_2/mnm, lies 31 meV per atom above the crystal.", "The relaxed crystal is itself among the listed phases, one from the Materials Project, and the Materials Project or the COD lists a sample in its space group.", "The magnetic order is undecided, since the lowest states are too close to rank with confidence.", "The gap depends on the order: in r²SCAN+U and on the same k-points, another state, with opposed spins and no net moment, has a gap that is 0.15 eV wider.", "Occupations of the d shells' natural orbitals, out of 1 for each spin, with U = 2.4 eV on Ni: Ni, majority 1.00 × 3, 0.99 × 2 and minority 0.99 × 3, 0.13 × 2.", "The band gap runs from the top of the valence bands at a point near k = (0, 0.2, 0.28) in the majority spin to the bottom of the conduction bands at a point near k = (0, 0, 0.17) in the other. At their nearest, the two edges' k-points lie 0.26 Å⁻¹ apart. The least direct gap within one spin lies at a point near k = (0, 0, 0.14). Here k is in the reciprocal axes of the conventional cell."]}, "run_times": {"relaxation_and_ground_state": ["The learned potential PET-OMat, first guess at the structure, which DFT may not use (36 atoms): 10 s on 4 vCPUs (AMD EPYC).", "r²SCAN+U single point, 5 runs (36 atoms, 24 k-points): from 15 s (light settings) to 40 s (spin-polarised, light settings) on 4 vCPUs (AMD EPYC), summing to 2.5 min.", "r²SCAN+U single point, 14 runs (spin-polarised): from 11 s (36 atoms, 24 k-points, light settings) to 77 s (36 atoms, 100 k-points) on 16 vCPUs, summing to 7.5 min.", "r²SCAN+U relaxation (36 atoms, 24 k-points, spin-polarised, 6 steps): 28 s on 16 vCPUs (Intel Xeon).", "r²SCAN+U single point with band energies (36 atoms, 100 k-points, bands at 49 k-points, spin-polarised): 2.1 min on 16 vCPUs (AMD EPYC).", "r²SCAN+U single point with band energies (36 atoms, 100 k-points, bands at 18 k-points, spin-polarised): 4 s on one H100 GPU.", "Together these used 2.8 vCPU-hours and 4 s of an H100."]}}